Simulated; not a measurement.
{"formula": "Li3P", "space_group": "P6_3/mmc", "property": "point defect", "of": {"defect": "Er on Li's site", "site": ["Li", "2b", 0, 0, 0.25]}, "method": {"name": "HSE06 supercell at one k-point, with the atoms held where r²SCAN left them after a search in PBEsol, and corrected for its size, with the 4f electrons of Er held in the core, as many as Er³⁺ has", "program": "VASP 6.6.1, with our DFT code for the band gap and the permittivities, and pydefect 0.10.1 for the correction", "known_error": "This sort of defect wasn't checked systematically, but donors' levels deeper than 0.1 eV were 0.3 eV from measured ones on average, and anion vacancies' 0.5 eV; any level at which the 4f shell of Er gains or loses an electron is missing, and so is any charge that needs one."}, "notes": ["Only the nearest neighbours are listed, so longer bonds may be left out.", "A shallow level's depth isn't the hybrid's own, since the model takes its mass and permittivity from the study in r²SCAN."], "caution": "Some of these results are doubtful; see the notes after them.", "structure": {"cell": {"a": 4.229, "c": 7.557}, "sites": [["Li", "2b", 0, 0, 0.25], ["Li", "4f", "1/3", "2/3", 0.5843], ["P", "2c", "1/3", "2/3", 0.25]], "relaxed_in": "r²SCAN", "starting_structure": "a measured one from the Crystallography Open Database"}, "values": {"host_band_gap_eV": 1.3, "stable_charges": [2, 1, 0], "further_charges_may_be_stable": true, "transition_levels": [{"charges": "+2/+1", "above_valence_band_eV": 1.16, "below_conduction_band_eV": 0.14, "kind": "shallow donor"}, {"charges": "+1/0", "above_valence_band_eV": 1.27, "below_conduction_band_eV": 0.04, "kind": "shallow donor"}]}, "ground_state": {"method": "r²SCAN", "program": "our DFT code", "energy_above_hull_meV_per_atom": 0, "magnetic_order": "none"}, "notes_on_the_results": {"notes": ["Charges from +2 to 0 were calculated, in a supercell of 64 atoms whose images lie 10.5 Å apart. There, at one mean-value k-point, away from Γ, VASP relaxed 14 defect structures with PBEsol, and then, with r²SCAN, the best at each charge that the defect held. A relaxation stops, often at its first step in the second functional, once it is predicted to gain under 4 meV more in the first or 8 meV in the second, and that gain is counted. One that runs out of steps may have up to 50 meV left. The size correction (after Kumagai and Oba) uses a static permittivity of 10.9 to 11.0 by axis. Of two sites it is on the one that is lowest at a charge of +2, by 0.01 eV in PBEsol. Its other charges were started only there, and on another site its levels may differ.", "VASP then ran HSE06 on two of the defect's structures and on the perfect cell, with the atoms held. Those are the states that were stable in r²SCAN or might become so, and the hybrid hasn't tested any other charge. The valence-band top is the perfect cell's highest level, moved by r²SCAN's step from its k-point to the true top, and the gap of 1.3 eV is HSE06's by our DFT code.", "As the Fermi level rises through the gap, the defect's charge goes from +2 to +1, then 0. (+2/+1) is shallow: no deeper state of its electron was found, and a hydrogen-like model with a calculated band mass of 0.32 free-electron masses binds it by roughly 0.14 eV. (+1/0) is shallow: no deeper state of its electron was found, and a hydrogen-like model with a calculated band mass of 0.32 free-electron masses binds it by roughly 0.036 eV. No negative state was found to be stable in the gap.", "Counting from the valence-band top, the study from r²SCAN's energies, in the same gap, has (+2/+1) shallow, about 0.14 eV from the conduction-band bottom by a hydrogen-like model; (+1/0) shallow, about 0.036 eV from the conduction-band bottom by a hydrogen-like model.", "At a charge of +2, it has 6 P at 2.72 to 3.30 Å and 7 Li at 2.84 to 3.01 Å, where Li had 3 P at 2.44 Å and 6 Li at 2.74 Å (of which 3 Li are now 3.37 to 3.40 Å away), and lies 1.4 Å off the site.", "In HSE06 some of the charge is in a band at a charge of +1, so that state is left out.", "The 4f electrons of Er are held in the core, so any band edge, level or trapping that they would bring is left out. No run was made at a negative charge, since the search stops where PBEsol shows no level of the defect's own for more electrons, so such a state isn't ruled out.", "These further numbers aren't settled. A state at a charge of +1 isn't counted, since some of the charge is in a band. If it is counted, then by HSE06's own states, at +2 and +1, (+2/+1) lies 0.00 eV below the conduction-band bottom. The energy of so spread an electron depends on the cell. At its one k-point, the perfect crystal's lowest empty level lies 0.65 eV above the conduction-band bottom, and the electron gains up to 0.14 eV by exchange with itself.", "The remaining notes are on the crystal's structure and ground state.", "Learned potentials relaxed some other structures of this formula and put them higher, and DFT didn't calculate them, so one may still be lower.", "At its size, the gap in r²SCAN is typically 20 to 40% too narrow, by our tests, and can be under half the real one."]}, "run_times": {"this_property": ["Our DFT code, r²SCAN single point (8 atoms, 108 k-points): 4 s on 4 vCPUs (Intel Xeon).", "Our DFT code, HSE06 single point with band energies (8 atoms, 196 k-points, bands at 2 k-points): 25 s on 16 vCPUs (Intel Xeon).", "Our DFT code, r²SCAN single point with band energies (8 atoms, 196 k-points, bands at 4 k-points): 6 s on 4 vCPUs (Intel Xeon).", "Our DFT code, r²SCAN DFPT Γ-point phonons, permittivity and Born charges with their ground state (8 atoms, 196 k-points, further k-points of its own for the field's response): 17 s on 16 vCPUs (Intel Xeon).", "pydefect, finite-size charge corrections, 12 runs: 2 s each on 4 vCPUs (AMD EPYC), summing to 24 s.", "Its runs, timed or not, include those on the perfect crystal, and the semilocal search for the defect's structures."]}}